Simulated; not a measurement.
{"formula": "SrPuNbO6", "space_group": "P-31c", "property": "magnetic ground state among collinear orders", "method": {"name": "r²SCAN", "program": "dft", "known_error": "On compounds of Ce, Yb and the actinides in our tests, it told rightly whether a magnet has a net moment or is an antiferromagnet in 29 of 41, and gave moments to 30 of 43 that have no magnetic order."}, "notes": ["The moments are spins alone, and a site's is that within a sphere whose radius is about 0.4 of its atom's shortest bond.", "The values with spin–orbit coupling rest on a further run, with no atom moved and the spins started along c. All the others leave it out. A small change in an actinide's spin doesn't show that the coupling matters little.", "A partly filled 5f shell has several states in r²SCAN, and a calculation can end in one that is up to 0.1 eV per atom above the lowest, with another gap and another ranking of the magnetic orders.", "The moments on plutonium are the spins alone, without the orbital moment, which opposes the spin and is usually as large or larger. The real moments on plutonium, and their order, may be quite different, or they may vanish.", "r²SCAN puts the filled 5f levels of plutonium too high and the empty ones too low, so the real gap may be much wider than r²SCAN's, as it was by 1.5 to 2 eV in our tests of three dioxides."], "caution": "Some of these results are doubtful; see the notes after them.", "structure": {"cell": {"a": 5.575, "c": 10.302}, "sites": [["Sr", "2b", 0, 0, 0], ["Pu", "2c", "1/3", "2/3", 0.25], ["Nb", "2d", "2/3", "1/3", 0.25], ["O", "12i", 0.018, 0.3839, 0.6446]], "relaxed_in": "r²SCAN", "starting_structure": "a calculated one from the Alexandria database"}, "values": {"magnetic_order": "antiferromagnetic", "kind_of_order_is_decided_in_this_method": false, "net_moment_μB_per_formula_unit": 0.0, "site_moments_μB": {"Pu": [2.71, -2.71]}, "with_spin_orbit": {"sizes_of_spin_moments_μB": {"Pu": 2.54}}, "without_it_on_the_same_k_points": {"sizes_of_spin_moments_μB": {"Pu": 2.71}}, "list_of_orders_from_another_structure_or_filling": [{"order": "the ground state's order (spins opposed in 2/3 of the Pu–Pu pairs at 5.57 Å and half at 6.08 Å)", "energy_meV_per_magnetic_atom": -457}, {"order": "spins opposed in none of the Pu–Pu pairs at 5.57 Å and all at 6.08 Å", "energy_meV_per_magnetic_atom": -363}, {"order": "spins opposed in 2/3 of the Pu–Pu pairs at 5.57 Å and 1/3 at 6.08 Å", "energy_meV_per_magnetic_atom": -318}, {"order": "spins opposed in 2/3 of the Pu–Pu pairs at 5.57 Å and 2/3 at 6.08 Å", "energy_meV_per_magnetic_atom": -318}, {"order": "parallel spins", "energy_meV_per_magnetic_atom": 0}]}, "ground_state": {"method": "r²SCAN", "program": "dft", "energy_above_hull_meV_per_atom": 83}, "notes_on_the_results": {"notes": ["By their coarse meshes of k-points, the list's energies can be several meV off.", "The magnetic order is undecided, since the states that were compared may fill their orbitals differently. The values are for the one that ends lowest. Spins are opposed in 2/3 of the Pu–Pu pairs at 5.57 Å and in half at 6.07 Å.", "This is the lowest state found from nine collinear starts. The list's distances and energies, per Pu, are from rougher runs with fewer k-points, on the structure to which parallel spins first relaxed. With the full k-points, this state lies 20 meV per Pu below parallel spins. The list leaves out further states, from +0.8 up. In the list, the state at 0 is a metal.", "The starting structure's symmetry leaves electrons in a partly filled degenerate level, which this order's lower symmetry splits. Parallel spins weren't found with it split alike, so the difference between the two isn't a coupling of spins alone.", "Spin–orbit coupling, which the search of orders leaves out, splits an f shell's levels by itself, so the real crystal may gain nothing by distorting.", "The list is from before parallel spins gained 440 meV per Pu, so its differences hold much of that gain, and aren't couplings of the spins."]}}